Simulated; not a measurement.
{"formula": "MnPS3", "space_group": "R-3", "property": "refractive index and optical absorption", "method": {"name": "r²SCAN+rVV10 by independent particles, moved to HSE06's gap, without excitons, local fields, phonons or spin–orbit coupling", "program": "dft", "known_error": "We have no test on magnets, and in our tests on 54 other crystals with direct gaps over 1.2 eV, it missed the refractive index measured below the gap by 3% on average."}, "notes": ["In a magnet one shift for all transitions is crude, and those within an ion's own shell, which colour many such crystals, are missing. Local fields would lower the index and the absorption most for light polarised perpendicular to its layers. In our tests on four layered semiconductors, that index less the one within the layers was 0.2 to 0.6 too high, so a large birefringence may be half the real one, and a small one many times too small or of the wrong sign.", "The onsets share the error of HSE06's gap. In our tests on eight chalcogenides of divalent manganese, HSE06 missed the measured gap by 0.3 eV on average, and was about 1 eV too narrow in the one oxide.", "Coordinates of k are in the reciprocal axes of the conventional cell.", "The remaining notes are on the crystal's structure and ground state.", "Without a U, the gap in r²SCAN+rVV10 of a compound with moments on an open d shell can be several times too narrow.", "r²SCAN+rVV10 can choose the wrong magnetic order, or give one to a crystal that really has none."], "structure": {"cell": {"a": 6.033, "c": 19.332}, "sites": [["Mn", "6c", 0, 0, 0.1672], ["P", "6c", 0, 0, 0.4431], ["S", "18f", 0.0016, 0.3264, 0.5836]], "relaxed_in": "r²SCAN+rVV10", "starting_structure": "a calculated one from the Alexandria database"}, "values": {"refractive_index_at_long_wavelengths": 2.44, "electronic_permittivity": 5.97, "refractive_index_at_589_nm": 2.57, "refractive_index_at_589_nm_by_polarisation": {"across c": 2.69, "along c": 2.32}, "birefringence_at_long_wavelengths": 0.312, "birefringence_at_589_nm": 0.371, "abbe_number": 15, "onset_of_direct_absorption_at_1_per_μm_eV": 3.1, "onset_above_band_gap_eV": 0.03, "onset_of_direct_absorption_at_10_per_μm_eV": 3.68, "direct_absorption_at_589_nm_per_μm": 0, "efficiency_of_an_ideal_solar_cell_0.5_μm_thick_by_direct_absorption_percent": 3.4}, "ground_state": {"method": "r²SCAN+rVV10", "program": "dft", "energy_above_hull_meV_per_atom": 0, "magnetic_order": "antiferromagnetic"}, "notes_on_the_results": {"notes": ["Every transition is moved up by 1.05 eV, which makes the least direct gap 3.07 eV, as in HSE06. That is also its band gap.", "The transition across r²SCAN+rVV10's least direct gap, at a point near k = (0.65, −0.33, 0.42), is weak: its Kane energy 2|p|²/m is 0.04 eV, as a mean over polarisations (0.03 across c and 0.06 along c). The first transition at that point whose mean Kane energy is 1 eV or more lies 2.82 eV higher.", "The polarisations' onsets lie close together: their spread, from where one reaches 1 per μm to where all do, is 0.03 eV.", "Up to 10 eV, the mean ε₂, smoothed, has peaks of 6.2 at 5.0 eV, 7.4 at 5.9 eV, 9.6 at 6.8 eV and 9.1 at 8.0 eV.", "Sunlight (AM1.5G) offers 1.5 mA/cm² above the band gap of 3.07 eV, of which a film 500 nm thick on a mirror, with no reflection at its front, absorbs 1.3. With only the radiative loss of a perfect absorber with that gap, a film's efficiency would be 3.4%."]}, "run_times": {"this_property": ["HSE06 single point with band energies (10 atoms, 50 k-points, bands at 3 k-points, spin-polarised): 1.7 min on 16 vCPUs (Intel Xeon).", "r²SCAN+rVV10 single point with independent-particle optics, 2 runs (10 atoms, 200 k-points, spin-polarised): 44 s (1 k-point for the optics, 27 empty bands) and 2.5 min (50 empty bands) on 16 vCPUs (AMD EPYC).", "Together these used 79 vCPU-minutes."]}}